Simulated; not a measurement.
{"property": "binding of a point defect to a dislocation", "host": "ZnTe", "host_structure": "zinc-blende", "dislocation": "30° Shockley partial", "burgers_vector": "1/6⟨112⟩, 2.50 Å long", "line": "⟨110⟩", "glide_plane": "{111}", "core": "Te core", "form": "a bonding that the learned potential proposed", "defect": "O in place of Te", "series": ["Substitutes for Te, and its vacancy, at the 30° Shockley partial (Te core) in ZnTe, by defect", "O in place of Te at the dislocations of ZnTe, by dislocation"], "definition": "The defect's energy in the perfect crystal less that at its best place found at the core, each over the same cell without it, so that a positive value means attraction. The defect is defined by the atoms added and removed, and may take any shape. The main value has the Fermi level at the middle of each method's own gap, and on each side the charge that HSE06 makes stable there, among those found. The cores' own bands keep their filling.", "cell": "A periodic cell of 576 atoms, 17.3 Å long along the line, has two straight dislocations of opposite sign, joined by a ribbon of intrinsic stacking fault. Each lies 21 Å from the nearest other, and the cell was strained to cancel its mean stress, except along the line. The two cores are chemically unlike, and can carry opposite charges, which shifts each one's electrostatic potential. One dislocation takes the defect.", "method": "Plane-wave PAW DFT in our DFT code, at 0 K, with no vibrations or spin–orbit coupling. Every run has a cutoff of 330 eV (the middle of its fade, and below the program's default for many elements), with our DFT code's larger frozen core for Te, and Gaussian smearing of 0.01 eV. r²SCAN relaxed the structures, at its own lattice. The values in HSE06 and a dielectric-dependent r²SCAN hybrid (12.7% exact exchange, which is 1/ε∞ in r²SCAN) are single points on those. Each supercell's energy follows our DFT code's search for lower electronic states, magnetic ones included. The reference is a perfect supercell of 576 atoms with the same length along the line. Forces are under 0.02 eV/Å, at the k-point (¼, ¼, ¼). Charged cells have Kumagai and Oba's correction, with r²SCAN's static permittivity (a mean of 10.5), and the two cells are aligned by the potential at the atoms farthest from the cores. A charge counts only where our own test finds its carriers bound to the defect, and not spread through the cell or along a core. A carrier that only a hybrid's own relaxation would trap is missed.", "search": "At the core the learned potential PET-MAD made 68 relaxations, from unlike sites and from random leaps. At each charge of the main search another learned potential relaxed 48 starts. DFT relaxed 21 structures: the lowest of those and some sites picked for their strain or bonding, and at other charges its own lowest and some with a bond opened, and some for their likeness to the crystal's best. The perfect crystal was searched likewise, with 11 in DFT.", "known_errors": "This kind of calculation missed its small check against measurements. In Si, r²SCAN binds neutral O 44% and neutral B 90% more strongly than measured, and neutral Au 53% more weakly, though measurements average over sites. A weaker check of sites, mostly against images of nitride alloys, passed with 9 of 10: in eight cases in GaN, AlN and diamond (four from one experiment) r²SCAN puts the solute on the observed side of the core, as its size alone would, and in GaN it picks the dislocation that gathers more Al, but not the one that gathers more Mg. Binding energies in other hosts, and the charge levels, are unchecked. In 15 repeats, a cell with 1.8 times the atoms changed r²SCAN's binding by 0.025 eV (3%) on average, and by up to 0.08 eV (20%) for a charged dopant in GaAs. In 5, a longer line changed it by 0.016 eV (1%) on average. In 29 random cases, two searches from different seeds, one twice as wide and neither with exchanges of atoms, gave main values within 0.05 eV in 25. For a vacancy and an interstitial in SiC they differed by 0.6 and 0.7 eV (19 and 66%). In 6 cases the energy at some charge differed by over 0.1 eV, so the other charges and the levels are less sure. On 67 bindings in 14 semiconductors, r²SCAN in VASP differed by 0.024 eV (2%) on average, and at most by 0.18 eV (43%), for Cu in InP. That leaves out five in which VASP ended in another spin state, and those in which it gave no value. In 58 tests of r²SCAN, PBEsol and RPBE on small cells, these settings gave forces within 0.5% of those at 600 eV with the default cores.", "charge": {"at_the_core": 0, "in_the_perfect_crystal": 0}, "binding_energy_eV": {"r²SCAN": 1.15, "HSE06": 1.16, "dielectric-dependent r²SCAN hybrid": 1.21}, "agreement": "All find attraction. They span 0.06 eV, or 5% of their mean size.", "by_charge": {"+3": {"r²SCAN at the core": "3 Zn at 1.91–1.93 Å, 1.0 μB, but not stable while the clean core is neutral, so the core itself may hold these carriers", "r²SCAN in the perfect crystal": "not calculated"}, "+2": {"r²SCAN at the core": "3 Zn at 1.91–1.93 Å, 0.0 μB, but not stable while the clean core is neutral, so the core itself may hold these carriers", "r²SCAN in the perfect crystal": "leaves holes in a band"}, "+1": {"r²SCAN at the core": "3 Zn at 1.93 Å, 1.0 μB, but not stable while the clean core is neutral, so the core itself may hold these carriers", "r²SCAN in the perfect crystal": "not calculated"}, "0": {"r²SCAN at the core": "3 Zn at 1.92–1.93 Å, 0.0 μB", "r²SCAN in the perfect crystal": "4 Zn at 2.09 Å, 0.0 μB", "binding_eV": {"r²SCAN": 1.15, "HSE06": 1.16}}, "−1": {"r²SCAN at the core": "not calculated", "r²SCAN in the perfect crystal": "4 Zn at 2.05 Å, 1.0 μB"}, "−2": {"r²SCAN at the core": "changes the other dislocation's bonds, probably by passing carriers to it", "r²SCAN in the perfect crystal": "3 Zn at 1.89–1.90 Å, 0.0 μB"}}, "charge_levels": {"about": "Transitions between the charges that count, in eV above the perfect crystal's valence edge, so with no shallow, hydrogen-like ones. HSE06 has only the charges that r²SCAN makes stable, or nearly so, in or near its gap, at the core or in the crystal. The core's are given only within the window in which the clean core stays neutral, as judged by the clean array's bands and by opening or forming a bond to trap two carriers, with like trials of one. Here it's narrowed by a deeper trap, which separate runs found by relaxing a guest's charged form without the guest.", "r²SCAN": {"crystal's_gap": 1.8, "in_the_perfect_crystal": {"0/−2": 1.52}, "window": [0.48, 1.64], "at_the_core": "none found", "binding_eV_with_the_Fermi_level_at_the_window's_ends": [1.15, 0.92]}, "HSE06": {"crystal's_gap": 2.24, "in_the_perfect_crystal": {"0/−2": 1.93}, "window": [0.8, 2.08], "at_the_core": "none found", "binding_eV_with_the_Fermi_level_at_the_window's_ends": [1.16, 0.85]}}, "by_place": {"about": "r²SCAN's binding at each unlike place that it relaxed, with the charge 0 there and in the perfect crystal.", "columns": ["x from the core's middle (Å)", "y", "the clean site's volume (% over the crystal's)", "nearest atoms", "binding (eV)"], "rows": [[-2.2, -0.7, 8.0, "3 Zn at 1.92–1.93 Å", 1.15], [1.8, -0.7, 9.6, "3 Zn at 1.92–1.93 Å", 1.12], [1.6, -0.7, -0.3, "3 Zn at 1.92–1.95 Å", 1.03], [-2.1, -0.7, -0.2, "3 Zn at 1.92–1.95 Å", 1.01], [-0.8, -4.0, -2.6, "4 Zn at 2.03–2.13 Å", 0.27], [-9.6, -11.0, 0.0, "4 Zn at 2.08–2.10 Å", 0.0, "between the dislocations"]]}, "structures_in_r²SCAN": {"about": "Of the main states. Atoms are given in Å from the guest, with z along the line, and at the core y normal to {111}. The crystal's nearest neighbours are 2.65 Å apart. A Löwdin charge depends on its basis, and suits only a comparison of the two places.", "clean_core": {"period_ang": 8.65, "in_8.65_ang_of_line": {"rings_of_3_4_5_or_7_atoms": {"4": 1}, "atoms_without_their_four_usual_neighbours": {"Te bonded to 3 Zn": 2}}, "shortest_and_longest_bonds_ang": {"Zn–Te": [2.56, 2.75]}, "least_and_greatest_bond_angle_deg": [84, 134]}, "at_the_core": {"ang_from_the_core's_middle": 2.3, "side": "the extra half-plane's (compressed)", "clean_site's_Voronoi_volume_percent_over_the_crystal's": 8.0, "clean_site's_neighbours": {"Zn": 3}, "electron's_potential_energy_at_the_clean_site_over_the_far_atoms'_eV": 0.98, "nearest_atoms": "3 Zn at 1.92–1.93 Å", "ang_off_its_site": 0.71, "host_atoms_that_moved_over_0.3_bonds": 0, "Lowdin_charge_e": -1.26, "moment_added_to_the_cell_muB": 0.0, "atoms": ["O 0.00 0.00 0.00", "Zn -1.66 0.88 0.41", "Zn 0.11 -1.91 0.17", "Zn 1.21 0.80 -1.27", "Te -3.35 0.28 -1.65", "Te 0.23 0.24 -3.78", "Te 3.52 0.23 1.53", "Te -2.29 -3.19 0.33", "Te 1.36 -3.22 -1.91", "Te 1.29 -3.12 2.28", "Te -1.74 3.63 0.86", "Te 1.92 3.54 -1.04", "Te -3.27 0.28 2.56", "Te 3.66 0.25 -2.51", "Zn -2.19 1.19 -3.85", "Zn -3.53 -2.35 -1.82", "Zn 2.53 1.07 3.74", "Zn 0.18 -2.37 -4.09", "Zn 0.77 4.55 1.10"]}, "in_the_perfect_crystal": {"nearest_atoms": "4 Zn at 2.09 Å", "ang_off_its_site": 0.0, "host_atoms_that_moved_over_0.3_bonds": 0, "Lowdin_charge_e": -1.22, "moment_added_to_the_cell_muB": 0.0, "relaxation_volume_from_the_cell's_pressure_ang3": -45.5, "atoms": ["O 0.00 0.00 0.00", "Zn 0.00 -2.09 0.00", "Zn 1.97 0.70 0.00", "Zn -0.98 0.69 1.71", "Zn -0.98 0.69 -1.71", "Te -3.59 0.00 -2.09", "Te -3.59 0.00 2.09", "Te 1.19 -3.40 2.08", "Te -1.20 3.39 2.09", "Te -1.20 3.39 -2.09", "Te 3.60 0.01 -2.08", "Te 1.19 -3.40 -2.08", "Te 3.60 0.01 2.08", "Te -2.39 -3.40 0.00", "Te 2.41 3.39 0.00", "Te -0.01 0.01 4.18", "Te -0.01 0.01 -4.18"]}}, "run_times": ["r²SCAN relaxation of the host alone in the dipole's cell, with a search for lower electronic states, in our DFT code (576 atoms): 57 s on one H100.", "a search of a defect's sites and shapes, with the learned potential PET-MAD, 2 runs (576 atoms): 222 to 349 s each on 16 vCPUs (AMD EPYC 9755).", "r²SCAN relaxation of the defect in the dipole's cell, with a search for lower electronic states, in our DFT code, 21 runs (576 atoms): 56 to 343 s each on one H100.", "relaxations with a learned potential, and not DFT, 9 runs (576 atoms): 5 to 12 s each on one shared H100.", "r²SCAN relaxation of the host after the guest has left, in the dipole's cell, with a search for lower electronic states, in our DFT code, 5 runs (576 atoms): 61 to 81 s each on one H100.", "HSE06 single point of the defect in the dipole's cell, with a search for lower electronic states, in our DFT code, 5 runs (576 atoms): 138 to 148 s each on one H100.", "HSE06 single point of the host alone in the dipole's cell, with a search for lower electronic states, in our DFT code (576 atoms): 124 s on one H100.", "r²SCAN relaxation of carriers that the clean core traps, in the dipole's cell, with a search for lower electronic states, in our DFT code, 7 runs (576 atoms): 152 to 400 s each on one H100.", "HSE06 single point of carriers that the clean core traps, in the dipole's cell, with a search for lower electronic states, in our DFT code, 2 runs (576 atoms): 153 to 161 s each on one H100.", "dielectric-dependent r²SCAN hybrid single point of the defect in the dipole's cell, with a search for lower electronic states, in our DFT code (576 atoms): 197 s on one H100.", "dielectric-dependent r²SCAN hybrid single point of the host alone in the dipole's cell, with a search for lower electronic states, in our DFT code (576 atoms): 190 s on one H100.", "r²SCAN relaxation of the host alone in the perfect supercell, with a search for lower electronic states, in our DFT code (576 atoms): 49 s on one H100.", "r²SCAN relaxation of the defect in the perfect supercell, with a search for lower electronic states, in our DFT code, 11 runs (576 atoms): 54 to 207 s each on one H100.", "HSE06 single point of the defect in the perfect supercell, with a search for lower electronic states, in our DFT code, 3 runs (576 atoms): 135 to 149 s each on one H100.", "HSE06 single point of the host alone in the perfect supercell, with a search for lower electronic states, in our DFT code (576 atoms): 127 s on one H100.", "dielectric-dependent r²SCAN hybrid single point of the defect in the perfect supercell, with a search for lower electronic states, in our DFT code (576 atoms): 179 s on one H100.", "dielectric-dependent r²SCAN hybrid single point of the host alone in the perfect supercell, with a search for lower electronic states, in our DFT code (576 atoms): 191 s on one H100."]}